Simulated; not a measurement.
{"formula": "CaGa2Al2", "space_group": "P4/nmm", "property": "optical response and colour of a metal", "method": {"name": "r²SCAN", "program": "dft", "known_error": "In our tests on 21 metals, its reflectance near 633 nm missed the measured one by 4 percentage points in the median, but by 19 to 28 in copper, TiN and AuAl₂, and in an earlier test by 38 in VN."}, "notes": ["The spectrum is that of independent particles, without local fields or spin–orbit coupling. The free electrons' damping isn't calculated, but taken as 0.1 eV. The transitions between bands are smeared by 0.1 eV, and their lifetimes, which would smooth peaks and dips, are left out.", "A reflectance is a flat surface's at normal incidence, and the colour is that of its mirror reflection in daylight. They and ε are means over polarisations. The film is free-standing and has that mean ε, and the sunlight is AM1.5G. The sphere is far smaller than the wavelength, and a value for a range is a mean over photon energy.", "The lowest plasmon is taken as the first energy at which ε₁ rises through zero with an ε₂ under 2, or under 5 if that zero is sharp. The strongest peak of energy loss can lie far higher. Over 8 eV ε₁ often grazes zero, so the plasmon can be many eV wide, and another zero could have counted. Its energy hasn't been tested against measurement."], "values": {"unscreened_plasma_energy_of_free_electrons_eV": 4.46, "least_unscreened_plasma_energy_over_polarisations_eV": 1.86, "polarisation_of_plasmon_and_onset": "across c", "lowest_plasmon_eV": 13.58, "interband_onset_eV": null, "reflectance_percent": {"450 nm": 64, "550 nm": 58, "633 nm": 56, "650 nm": 55}, "permittivity_at_633_nm": {"ε1": 12, "ε2": 31}, "interband_ε2": {"0.5 eV": 39, "0.75 eV": 20, "1 eV": 20, "1.25 eV": 17, "1.5 eV": 17, "2 eV": 32, "3 eV": 27, "5 eV": 5.1}, "colour_CIELAB": {"L*": 81, "a*": 2, "b*": -5, "C*": 5}, "sunlight_absorbed_by_an_opaque_piece_percent": 40, "daylight_through_a_10_nm_film_percent": 14, "width_of_hyperbolic_range_eV": 0.16, "absorption_of_a_small_sphere_in_water_um2_per_um3": {"400 to 700 nm": 8.4, "700 to 1350 nm": 5.1}, "mean_interband_ε2_from_800_to_2500_nm": 20}, "structure": {"origin_choice": 2, "cell": {"a": 4.312, "c": 10.797}, "sites": [["Ca", "2c", 0.25, 0.25, 0.2449], ["Ga", "2a", 0.75, 0.25, 0], ["Ga", "2c", 0.25, 0.25, 0.6373], ["Al", "2b", 0.75, 0.25, 0.5], ["Al", "2c", 0.25, 0.25, 0.8672]], "relaxed_in": "r²SCAN", "starting_structure": "a calculated one from the Alexandria database"}, "ground_state": {"method": "r²SCAN", "program": "dft", "energy_above_hull_meV_per_atom": 41, "magnetic_order": "none"}, "notes_on_the_results": {"notes": ["The free electrons' plasma energy is 4.46 eV (5.3 across c and 1.9 along c). The plasmon is given for light polarised across c, where the crystal conducts best. That polarisation's ε₁ first rises through zero at 1.45 eV, but with an ε₂ of 15 that is too damped to count as a plasmon. The lowest zero that is sharp, or has little loss, is the plasmon at 13.58 eV.", "Up to 8 eV, the mean ε₂ of the transitions between bands has a local peak of 33 at 2.6 eV. For light polarised across c, the ε₂ of the transitions between bands is already over 1 at 0.3 eV, the lowest energy that is looked at, so no onset is given. A clear window, in which it stays under 1 just above the plasmon, is looked for only where the plasmon lies under 5 eV.", "At 633 nm, depending on the polarisation, it reflects 54% across c and 60% along c, a contrast of 6 points.", "Between 0.5 and 5 eV, a small sphere of it in water absorbs with its most prominent peak at 1.42 eV, where its cross-section for each volume is 7.3 μm² per μm³ and ε is −1.7 + 15i for the polarisation that absorbs most. By 5 eV that cross-section has risen further, to 72. The sphere's plasmon needs ε₁ near −3.5 and a small ε₂.", "From 0.75 eV to 0.91 eV the crystal is hyperbolic: ε₁ is negative for one polarisation and positive for another, and in both larger in size than ε₂. The loss matters least at 0.83 eV, where ε is −35 + 26i across c and 20 + 15i along c. Its lower end is set by the positive ε₁, and just beyond it ε is 16 + 17i along c. Its upper end is set by the negative ε₁, and just beyond it ε is −25 + 26i across c.", "The remaining notes are on the crystal's structure and ground state.", "The crystal lies 41 meV per atom above another structure of this formula, a measured one (COD 8104451) in space group I4/mmm."]}, "run_times": {"this_property": ["r²SCAN single point with independent-particle optics (10 atoms, 294 k-points, 147-point k-mesh for the optics, 112 bands, k·p interpolation between the k-points): 55 s on 4 vCPUs (Intel Xeon)."]}}